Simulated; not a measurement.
{"formula": "YAuGa3", "space_group": "I4mm", "property": "Mössbauer parameters", "of": {"nucleus": "197Au"}, "method": {"name": "r²SCAN", "program": "dft", "known_error": "Those of linear gold(I) were 11 to 38% too small, and those of square-planar gold(III) up to 1.9 mm/s off, most of all where the measured one is near zero."}, "notes": ["Spin–orbit coupling is left out, which can move the gradients at and beside Au. In our tests it moved some heavy elements' by next to nothing, and Bi's in Bi₂Se₃ by over half.", "The line was fitted to shifts from −1.47 to +2.45 mm/s, so one outside that range may be further off."], "values": {"sites": {"Au": {"isomer_shift_mm_per_s": null, "quadrupole_splitting_mm_per_s": -1.14, "Vzz_1e21_V_per_m2": -10.7, "asymmetry": 0, "Vzz_axis": "along c (towards a neighbouring Ga)"}}}, "structure": {"cell": {"a": 4.138, "c": 11.166}, "sites": [["Y", "2a", 0, 0, 0], ["Au", "2a", 0, 0, 0.376], ["Ga", "2a", 0, 0, 0.5967], ["Ga", "4b", 0, 0.5, 0.2376]], "relaxed_in": "r²SCAN", "starting_structure": "a guess, made by putting other elements into another crystal's structure, and relaxing or resizing it with learned potentials"}, "ground_state": {"method": "r²SCAN", "program": "dft", "energy_above_hull_meV_per_atom": 0, "magnetic_order": "none"}, "notes_on_the_results": {"notes": ["The parameters are for atoms at rest. Velocities are for the γ ray of 77.3 keV. The splitting has the sign of eQVzz, for the ground level's tabulated quadrupole moment Q of +547 mb (Stone, IAEA, INDC(NDS)-0833, 2021).", "At Au the isomer shift comes out as +3.92 mm/s.", "By Löwdin's projections in the DFT code, Au's d orbitals hold 9.52 electrons, and dxy + dx²−y² − (dxz + dyz)/2 − dz² is +0.02, with z along the axis of Vzz. These counts move charge from anions to cations, so they compare only between sites with like neighbours, and to about 0.03 electron. A positive imbalance makes Vzz more positive, but uneven p orbitals, which aren't counted, often outweigh it.", "The isomer shift is against a source in Pt, from the density at the nucleus by a straight line that is fitted to the measured shifts of 12 sites. It misses those by nearly a fifth of their range, so the shift isn't given as a value."]}, "run_times": {"this_property": ["r²SCAN single point with electric field gradients (5 atoms, 4,000 k-points): 60 s on 4 vCPUs (Intel Xeon).", "r²SCAN single point with electric field gradients on a coarser k-mesh as a check (5 atoms, 1,944 k-points): 48 s on 4 vCPUs (Intel Xeon).", "r²SCAN single point (5 atoms, 864 k-points): 17 s on 4 vCPUs (AMD EPYC).", "Together these used 8.3 vCPU-minutes."]}}